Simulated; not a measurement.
{"formula": "SrBeF4", "space_group": "P2_1/c", "property": "infrared spectrum", "method": {"name": "r²SCAN, from the harmonic vibrations at Γ and the Born charges", "program": "dft", "known_error": "In our tests of r²SCAN on 200 measured infrared and Raman lines of 41 crystals, half of the frequencies were within 1.6% and nine in ten within 7%, soft ones worst, but no intensity was compared with a measurement."}, "notes": ["By symmetry, the optical modes are 18Ag + 18Bg, seen in Raman spectra alone; and 17Au + 16Bu, seen in infrared spectra alone.", "Only a few kinds of bond are examined in naming a mode's motion, so it may also stretch others.", "The lines are at their harmonic, transverse frequencies. Stability away from Γ wasn't calculated. Intensities are areas, averaged over directions and for a mole of the formula as it's written. A relative one has the largest as 100, and is null where symmetry forbids the line. Brackets give the direction of the field that is absorbed. Only the main shares of the kinetic energy are given.", "The remaining notes are on the crystal's structure and ground state.", "The gap of a halide in r²SCAN is typically 25 to 35% too narrow, by our tests."], "caution": "Some of these results are doubtful; see the notes after them.", "structure": {"cell": {"a": 5.315, "b": 8.209, "c": 8.572, "beta": 127.76}, "sites": [["Sr", "4e", 0.0357, 0.1907, 0.3334], ["Be", "4e", 0.4318, 0.5475, 0.6835], ["F", "4e", 0.2064, 0.0889, 0.6794], ["F", "4e", 0.2395, 0.6811, 0.528], ["F", "4e", 0.3036, 0.5464, 0.8047], ["F", "4e", 0.4105, 0.1221, 0.1009]], "relaxed_in": "r²SCAN", "starting_structure": "a calculated one from the Materials Project"}, "values": {"infrared_active_lines": 33, "strongest_line_cm-1": 788, "its_intensity_km_per_mol": 466, "total_intensity_km_per_mol": 1963, "highest_polar_longitudinal_frequency_cm-1": 956, "lines": [{"frequency_cm-1": 56, "symmetry": "Bg", "relative_intensity": null, "raman_active": true, "kinetic_energy": "Sr 54%, F 43%"}, {"frequency_cm-1": 65, "symmetry": "Ag", "relative_intensity": null, "raman_active": true, "kinetic_energy": "F 54%, Sr 46%"}, {"frequency_cm-1": 76, "symmetry": "Ag", "relative_intensity": null, "raman_active": true, "kinetic_energy": "F 51%, Sr 46%"}, {"frequency_cm-1": 78, "symmetry": "Au (∥ b)", "relative_intensity": 0, "raman_active": false, "kinetic_energy": "F 87%", "motion": "turns BeF₄ groups"}, {"frequency_cm-1": 88, "symmetry": "Bu (⊥ b)", "relative_intensity": 2, "raman_active": false, "kinetic_energy": "F 95%", "motion": "turns BeF₄ groups"}, {"frequency_cm-1": 95, "symmetry": "Ag", "relative_intensity": null, "raman_active": true, "kinetic_energy": "Sr 92%"}, {"frequency_cm-1": 99, "symmetry": "Au (∥ b)", "relative_intensity": 3, "raman_active": false, "kinetic_energy": "Sr 56%, F 41%"}, {"frequency_cm-1": 107, "symmetry": "Bg", "relative_intensity": null, "raman_active": true, "kinetic_energy": "F 69%, Sr 26%"}, {"frequency_cm-1": 110, "symmetry": "Au (∥ b)", "relative_intensity": 0, "raman_active": false, "kinetic_energy": "F 62%, Sr 34%"}, {"frequency_cm-1": 121, "symmetry": "Au (∥ b)", "relative_intensity": 1, "raman_active": false, "kinetic_energy": "F 73%, Sr 25%"}, {"frequency_cm-1": 124, "symmetry": "Bu (⊥ b)", "relative_intensity": 12, "raman_active": false, "kinetic_energy": "F 49%, Sr 49%"}, {"frequency_cm-1": 127, "symmetry": "Ag", "relative_intensity": null, "raman_active": true, "kinetic_energy": "F 55%, Sr 44%"}, {"frequency_cm-1": 130, "symmetry": "Bg", "relative_intensity": null, "raman_active": true, "kinetic_energy": "F 90%", "motion": "turns BeF₄ groups"}, {"frequency_cm-1": 132, "symmetry": "Ag", "relative_intensity": null, "raman_active": true, "kinetic_energy": "F 82%, Sr 16%", "motion": "turns BeF₄ groups"}, {"frequency_cm-1": 145, "symmetry": "Bg", "relative_intensity": null, "raman_active": true, "kinetic_energy": "Sr 58%, F 39%"}, {"frequency_cm-1": 145, "symmetry": "Ag", "relative_intensity": null, "raman_active": true, "kinetic_energy": "F 71%, Sr 24%"}, {"frequency_cm-1": 145, "symmetry": "Bu (⊥ b)", "relative_intensity": 14, "raman_active": false, "kinetic_energy": "Sr 63%, F 35%"}, {"frequency_cm-1": 147, "symmetry": "Au (∥ b)", "relative_intensity": 7, "raman_active": false, "kinetic_energy": "F 78%, Sr 17%", "motion": "shifts BeF₄ groups"}, {"frequency_cm-1": 150, "symmetry": "Bg", "relative_intensity": null, "raman_active": true, "kinetic_energy": "F 56%, Sr 41%"}, {"frequency_cm-1": 153, "symmetry": "Au (∥ b)", "relative_intensity": 1, "raman_active": false, "kinetic_energy": "Sr 55%, F 43%"}, {"frequency_cm-1": 155, "symmetry": "Bu (⊥ b)", "relative_intensity": 15, "raman_active": false, "kinetic_energy": "F 71%, Sr 26%"}, {"frequency_cm-1": 173, "symmetry": "Bu (⊥ b)", "relative_intensity": 15, "raman_active": false, "kinetic_energy": "F 62%, Sr 37%"}, {"frequency_cm-1": 184, "symmetry": "Ag", "relative_intensity": null, "raman_active": true, "kinetic_energy": "F 87%", "motion": "shifts BeF₄ groups"}, {"frequency_cm-1": 187, "symmetry": "Bg", "relative_intensity": null, "raman_active": true, "kinetic_energy": "Sr 63%, F 35%"}, {"frequency_cm-1": 189, "symmetry": "Au (∥ b)", "relative_intensity": 2, "raman_active": false, "kinetic_energy": "F 90%", "motion": "turns BeF₄ groups"}, {"frequency_cm-1": 189, "symmetry": "Ag", "relative_intensity": null, "raman_active": true, "kinetic_energy": "F 81%", "motion": "shifts BeF₄ groups"}, {"frequency_cm-1": 192, "symmetry": "Bg", "relative_intensity": null, "raman_active": true, "kinetic_energy": "F 82%", "motion": "shifts BeF₄ groups"}, {"frequency_cm-1": 206, "symmetry": "Bg", "relative_intensity": null, "raman_active": true, "kinetic_energy": "F 70%, Sr 25%", "motion": "shifts BeF₄ groups"}, {"frequency_cm-1": 210, "symmetry": "Ag", "relative_intensity": null, "raman_active": true, "kinetic_energy": "F 84%"}, {"frequency_cm-1": 210, "symmetry": "Bu (⊥ b)", "relative_intensity": 1, "raman_active": false, "kinetic_energy": "F 88%"}, {"frequency_cm-1": 211, "symmetry": "Au (∥ b)", "relative_intensity": 19, "raman_active": false, "kinetic_energy": "F 58%, Sr 40%"}, {"frequency_cm-1": 215, "symmetry": "Bg", "relative_intensity": null, "raman_active": true, "kinetic_energy": "F 93%", "motion": "turns BeF₄ groups"}, {"frequency_cm-1": 228, "symmetry": "Bu (⊥ b)", "relative_intensity": 9, "raman_active": false, "kinetic_energy": "F 87%", "motion": "turns BeF₄ groups"}, {"frequency_cm-1": 261, "symmetry": "Bg", "relative_intensity": null, "raman_active": true, "kinetic_energy": "F 92%", "motion": "bends BeF₄ groups"}, {"frequency_cm-1": 261, "symmetry": "Bu (⊥ b)", "relative_intensity": 1, "raman_active": false, "kinetic_energy": "F 96%", "motion": "bends BeF₄ groups"}, {"frequency_cm-1": 262, "symmetry": "Ag", "relative_intensity": null, "raman_active": true, "kinetic_energy": "F 98%", "motion": "bends BeF₄ groups"}, {"frequency_cm-1": 279, "symmetry": "Au (∥ b)", "relative_intensity": 0, "raman_active": false, "kinetic_energy": "F 100%", "motion": "bends BeF₄ groups"}, {"frequency_cm-1": 304, "symmetry": "Ag", "relative_intensity": null, "raman_active": true, "kinetic_energy": "F 99%", "motion": "bends BeF₄ groups"}, {"frequency_cm-1": 307, "symmetry": "Bg", "relative_intensity": null, "raman_active": true, "kinetic_energy": "F 98%", "motion": "bends BeF₄ groups"}, {"frequency_cm-1": 320, "symmetry": "Bu (⊥ b)", "relative_intensity": 1, "raman_active": false, "kinetic_energy": "F 99%", "motion": "bends BeF₄ groups"}, {"frequency_cm-1": 342, "symmetry": "Au (∥ b)", "relative_intensity": 0, "raman_active": false, "kinetic_energy": "F 95%", "motion": "bends BeF₄ groups"}, {"frequency_cm-1": 357, "symmetry": "Bu (⊥ b)", "relative_intensity": 0, "raman_active": false, "kinetic_energy": "F 91%", "motion": "bends BeF₄ groups"}, {"frequency_cm-1": 358, "symmetry": "Au (∥ b)", "relative_intensity": 0, "raman_active": false, "kinetic_energy": "F 95%", "motion": "bends BeF₄ groups"}, {"frequency_cm-1": 370, "symmetry": "Bu (⊥ b)", "relative_intensity": 2, "raman_active": false, "kinetic_energy": "F 91%", "motion": "bends BeF₄ groups"}, {"frequency_cm-1": 384, "symmetry": "Ag", "relative_intensity": null, "raman_active": true, "kinetic_energy": "F 93%", "motion": "bends BeF₄ groups"}, {"frequency_cm-1": 387, "symmetry": "Bg", "relative_intensity": null, "raman_active": true, "kinetic_energy": "F 92%", "motion": "bends BeF₄ groups"}, {"frequency_cm-1": 387, "symmetry": "Au (∥ b)", "relative_intensity": 0, "raman_active": false, "kinetic_energy": "F 88%", "motion": "bends BeF₄ groups"}, {"frequency_cm-1": 390, "symmetry": "Ag", "relative_intensity": null, "raman_active": true, "kinetic_energy": "F 92%", "motion": "bends BeF₄ groups"}, {"frequency_cm-1": 394, "symmetry": "Bg", "relative_intensity": null, "raman_active": true, "kinetic_energy": "F 94%", "motion": "bends BeF₄ groups"}, {"frequency_cm-1": 431, "symmetry": "Bu (⊥ b)", "relative_intensity": 2, "raman_active": false, "kinetic_energy": "F 94%", "motion": "bends BeF₄ groups"}, {"frequency_cm-1": 435, "symmetry": "Ag", "relative_intensity": null, "raman_active": true, "kinetic_energy": "F 93%", "motion": "bends BeF₄ groups"}, {"frequency_cm-1": 435, "symmetry": "Au (∥ b)", "relative_intensity": 3, "raman_active": false, "kinetic_energy": "F 90%", "motion": "bends BeF₄ groups"}, {"frequency_cm-1": 455, "symmetry": "Bg", "relative_intensity": null, "raman_active": true, "kinetic_energy": "F 94%", "motion": "bends BeF₄ groups"}, {"frequency_cm-1": 572, "symmetry": "Au (∥ b)", "relative_intensity": 0, "raman_active": false, "kinetic_energy": "F 100%", "motion": "stretches Be–F symmetrically"}, {"frequency_cm-1": 580, "symmetry": "Bg", "relative_intensity": null, "raman_active": true, "kinetic_energy": "F 99%", "motion": "stretches Be–F symmetrically"}, {"frequency_cm-1": 583, "symmetry": "Bu (⊥ b)", "relative_intensity": 0, "raman_active": false, "kinetic_energy": "F 99%", "motion": "stretches Be–F symmetrically"}, {"frequency_cm-1": 585, "symmetry": "Ag", "relative_intensity": null, "raman_active": true, "kinetic_energy": "F 100%", "motion": "stretches Be–F symmetrically"}, {"frequency_cm-1": 778, "symmetry": "Au (∥ b)", "relative_intensity": 19, "raman_active": false, "kinetic_energy": "Be 82%, F 18%", "motion": "stretches Be–F antisymmetrically"}, {"frequency_cm-1": 788, "symmetry": "Bu (⊥ b)", "relative_intensity": 100, "raman_active": false, "kinetic_energy": "Be 83%, F 17%", "motion": "stretches Be–F antisymmetrically"}, {"frequency_cm-1": 793, "symmetry": "Ag", "relative_intensity": null, "raman_active": true, "kinetic_energy": "Be 81%, F 19%", "motion": "stretches Be–F antisymmetrically"}, {"frequency_cm-1": 801, "symmetry": "Bg", "relative_intensity": null, "raman_active": true, "kinetic_energy": "Be 83%, F 17%", "motion": "stretches Be–F antisymmetrically"}, {"frequency_cm-1": 803, "symmetry": "Bu (⊥ b)", "relative_intensity": 97, "raman_active": false, "kinetic_energy": "Be 81%, F 19%", "motion": "stretches Be–F antisymmetrically"}, {"frequency_cm-1": 807, "symmetry": "Au (∥ b)", "relative_intensity": 9, "raman_active": false, "kinetic_energy": "Be 79%, F 21%", "motion": "stretches Be–F antisymmetrically"}, {"frequency_cm-1": 816, "symmetry": "Ag", "relative_intensity": null, "raman_active": true, "kinetic_energy": "Be 82%, F 18%", "motion": "stretches Be–F antisymmetrically"}, {"frequency_cm-1": 861, "symmetry": "Ag", "relative_intensity": null, "raman_active": true, "kinetic_energy": "Be 84%, F 16%", "motion": "stretches Be–F antisymmetrically"}, {"frequency_cm-1": 862, "symmetry": "Bg", "relative_intensity": null, "raman_active": true, "kinetic_energy": "Be 80%, F 20%", "motion": "stretches Be–F antisymmetrically"}, {"frequency_cm-1": 876, "symmetry": "Au (∥ b)", "relative_intensity": 77, "raman_active": false, "kinetic_energy": "Be 82%, F 18%", "motion": "stretches Be–F antisymmetrically"}, {"frequency_cm-1": 886, "symmetry": "Bg", "relative_intensity": null, "raman_active": true, "kinetic_energy": "Be 84%, F 16%", "motion": "stretches Be–F antisymmetrically"}, {"frequency_cm-1": 941, "symmetry": "Bu (⊥ b)", "relative_intensity": 6, "raman_active": false, "kinetic_energy": "Be 81%, F 18%", "motion": "stretches Be–F antisymmetrically"}]}, "ground_state": {"method": "r²SCAN", "program": "dft", "energy_above_hull_meV_per_atom": 7, "magnetic_order": "none"}, "notes_on_the_results": {"notes": ["The second strongest line, at 803 cm⁻¹, is 97% as strong as the strongest, so a small error could make them change places.", "The Born charges, as means over directions and each element's atoms, are 2.45 for Sr, 1.79 for Be and −1.06 for F. A line's dipole needn't follow from the mean Born charges, since their principal values run from −1.41 to −0.76 for F.", "The remaining notes are on the crystal's structure and ground state.", "The crystal lies 7 meV per atom above another structure of this formula, one built by analogy with a form of SrBeH₄, in space group P2_1/c too but with its atoms arranged differently."]}, "run_times": {"this_property": ["r²SCAN DFPT Γ-point phonons, permittivity and Born charges with their ground state (24 atoms, 36 k-points, further k-points of its own for the field's response): 5 s on one H100 GPU."]}}